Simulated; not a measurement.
{"formula": "BaSrSi2", "space_group": "Amm2", "property": "electron–phonon coupling and superconductivity", "method": {"name": "Harmonic phonons and their coupling to the electrons by linear response in r²SCAN, without spin–orbit coupling, and then the isotropic Eliashberg equations, with an assumed μ* of 0.13, the conventional value (arXiv:cond-mat/9604124), which we take at the phonons' root mean square energy", "program": "dft", "known_error": "In our tests on 39 superconductors it gave 0.3 to 5.5 times the measured transition temperature, and typically 1.3 times, on 20 its λ was typically 1.5 times the value inferred from experiment, and a few metals that hardly superconduct, or don't, got transitions of up to 12 K."}, "notes": ["The mesh of phonons stands for a supercell 12 Å wide. The electrons' smearing of 0.4 eV, with which the phonons were calculated, can hide a weak charge-density wave. For the sums over the Fermi surface, the phonons and their coupling were interpolated onto a much denser mesh.", "A transition temperature of zero means that none was found down to 0.1 K."], "caution": "Some of these results are doubtful; see the notes after them.", "values": {"electron_phonon_coupling_lambda": 0.17, "lambda_by_the_element_that_moves": {"Ba": 0.04, "Sr": 0.04, "Si": 0.1}, "three_lowest_branches_share_of_lambda_percent": 24, "most_strongly_coupled_share_of_the_zone_that_gives_half_of_lambda_percent": 20, "superconducting_temperature_K": 0.0, "superconducting_temperature_at_other_mu_star_K": {"0.10": 0, "0.16": 0}, "superconducting_temperature_anisotropic_K": 0.0, "sommerfeld_coefficient_with_phonon_enhancement_mJ_per_K2_per_mol_of_formula_units": 2.9, "states_of_both_spins_at_fermi_level_per_eV_per_atom": 0.27, "plasma_energy_eV": 2.0, "root_mean_square_fermi_speed_1e6_m_per_s": 0.42, "coupling_weighted_logarithmic_mean_phonon_energy_meV": 17, "coupling_weighted_root_mean_square_phonon_energy_meV": 22, "lambda_times_mean_square_phonon_energy_meV2": 80, "phonon_energy_below_which_half_of_lambda_lies_meV": 20, "highest_phonon_energy_meV": 42}, "structure": {"cell": {"a": 4.099, "b": 4.933, "c": 11.8}, "sites": [["Ba", "2a", 0, 0, 0], ["Sr", "2b", 0.5, 0, 0.2758], ["Si", "2a", 0, 0, 0.7056], ["Si", "2b", 0.5, 0, 0.5855]], "relaxed_in": "r²SCAN", "starting_structure": "a calculated one from the Open Quantum Materials Database"}, "ground_state": {"method": "r²SCAN", "program": "dft", "energy_above_hull_meV_per_atom": 12, "magnetic_order": "none"}, "notes_on_the_results": {"notes": ["With an eighth of the points on the mesh for the Fermi surface, λ comes out within 1%. The full mesh's density of states is within 3% of the converged one. The phonons' own mesh wasn't refined. The phonons were calculated directly at none of the wavevectors that would double the primitive cell, so an instability there could be missed.", "The remaining notes are on the crystal's structure and ground state.", "Another structure of this formula, one from our own calculations in space group Pmmn, lies 11 meV per atom below the crystal."]}, "run_times": {"this_property": ["r²SCAN single point (4 atoms, 80 k-points): 7 s on 4 vCPUs (Intel Xeon).", "r²SCAN relaxation (4 atoms, 336 k-points, 4 steps): 16 s on 4 vCPUs (Intel Xeon).", "r²SCAN relaxation (4 atoms, 1,760 k-points, 5 steps): 31 s on 16 vCPUs (Intel Xeon).", "r²SCAN DFPT electron–phonon coupling with its ground state, Boltzmann resistivity and Eliashberg equations (4 atoms, 405 k-points, 15-point q-mesh, 7,680-point fine k- and q-mesh): 21 min on 16 vCPUs (Intel Xeon).", "Together these used 5.9 vCPU-hours."]}}